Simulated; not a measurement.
{"formula": "SrZn2P2", "space_group": "P-3m1", "property": "large polarons", "method": {"name": "r²SCAN, by Fröhlich's model and Feynman's solution of it, from the band masses, the Born charges and the vibrations at Γ", "program": "dft", "known_error": "In our tests on six simple semiconductors and halides, the electrons' coupling lay within 20% of the value that follows from measurements in five (listed by Devreese, arXiv:cond-mat/0004497) and was half of it in CuCl (whose measured phonon we took from memory), and holes, edges of d or f bands and compounds of Pb, Bi or Po weren't tested."}, "notes": ["Masses are in electron masses, at the polar phonons' energy from each band edge, and α is the Fröhlich coupling. The model leaves out short-range forces, which can trap a carrier whatever its α."], "caution": "Some of these results are doubtful; see the notes after them.", "values": {"electron_frohlich_coupling": 0.616, "electron_polaron_binding_meV": 23, "electron_polaron_mass_m_e": 0.39, "hole_frohlich_coupling": 0.536, "hole_polaron_binding_meV": 20, "hole_polaron_mass_m_e": 0.4, "mean_longitudinal_polar_phonon_meV": 37}, "structure": {"cell": {"a": 4.08, "c": 7.101}, "sites": [["Sr", "1a", 0, 0, 0], ["Zn", "2d", "1/3", "2/3", 0.3708], ["P", "2d", "1/3", "2/3", 0.7243]], "relaxed_in": "r²SCAN", "starting_structure": "a calculated one from the Materials Project"}, "ground_state": {"method": "r²SCAN", "program": "dft", "energy_above_hull_meV_per_atom": 0, "magnetic_order": "none"}, "notes_on_the_results": {"notes": ["ε∞ is 9.52 and ε₀ is 16.9, and 1/ε∞ − 1/ε₀, as a mean over directions, is 0.0457. The longitudinal polar modes that screen most lie at about 39 meV.", "Electrons, at M: the conductivity mass is 0.33, and α uses ⟨√m⟩² = 0.47. Summed over the polar modes, α is 0.62, and with a mean phonon of 37 meV the length √(ħ/2mω) is 14.8 Å. The polaron is bound by 23.0 meV, and its mass is 0.39. With the band's anisotropy, the coupling is taken to add to the polaron's mass as α = 0.85 would in a round band. By direction and band, the masses run from about 0.14 to 1.3 or more, so one mass stands for them only roughly. Another valley, 0.12 eV further from the gap, is left out.", "Holes, at Γ: the conductivity mass is 0.36, and α uses ⟨√m⟩² = 0.36, over 2 bands. Summed over the polar modes, α is 0.54, and with a mean phonon of 37 meV the length √(ħ/2mω) is 16.9 Å. The polaron is bound by 20.0 meV, and its mass is 0.40. By direction and band, the masses run from about 0.11 to 1.1 or more, so one mass stands for them only roughly.", "With so narrow a calculated gap, ε∞ and a light band's mass can be far off, and the polarons' values with them.", "The remaining notes are on the crystal's structure and ground state.", "At its size, the gap in r²SCAN is typically 20 to 40% too narrow, by our tests, and can be under half the real one."]}, "run_times": {"this_property": ["r²SCAN DFPT Γ-point phonons, permittivity and Born charges with their ground state (5 atoms, 243 k-points, 400-point k-mesh for the field's response in a reduced basis): 41 s on 16 vCPUs (AMD EPYC).", "r²SCAN single point with band energies, 5 runs (5 atoms, 144 k-points): from 2 s (bands at 3 k-points) to 4 s (bands at 56 k-points) on 4 vCPUs (AMD EPYC), summing to 15 s.", "Together these used 12 vCPU-minutes."]}}